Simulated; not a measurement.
{"formula": "Zn3Ni2Mn4O12", "space_group": "C2/c", "property": "magnetic ground state among collinear orders", "method": {"name": "r²SCAN+U (U = 2.4 eV on Ni and 1.7 eV on Mn)", "program": "dft", "known_error": "On oxides and halides with a U in our tests, it told rightly whether a magnet has a net moment or is an antiferromagnet in 158 of 184, missed measured ordered moments by 0.3 μB on average, and gave an order to 10 of 11 that really have none. Its competing phases and elements may have used any of our builds. Put on one zero, their energies agreed within 0.13 meV per atom in nine of ten, but about one magnetic run in fifty ended in another state."}, "notes": ["The moments are spins alone, and a site's is that within a sphere whose radius is about 0.4 of its atom's shortest bond.", "A label such as Mn1 counts that element's sites, in the structure's order.", "In our tests on oxides, the gap in r²SCAN with a U missed measured ones by 0.5 eV on average, and was about as often too wide as too narrow."], "caution": "Some of these results are doubtful; see the notes after them.", "values": {"magnetic_order": "ferrimagnetic", "kind_of_order_is_decided_in_this_method": true, "net_moment_μB_per_formula_unit": 10.0, "magnetisation_T": 0.54, "site_moments_μB": {"Ni": -1.66, "Mn1": 3.34, "Mn2": 3.34, "Mn3": 2.67, "O1": -0.07, "O2": -0.08, "O3": -0.06, "O4": -0.09, "O5": -0.06, "O6": 0.08}, "list_of_orders": [{"order": "the ground state's order (spins opposed in none of the Ni–Ni pairs at 2.91 Å, all of the Mn2–Ni pairs at 2.92 Å and none of the Mn3–Mn3 pairs at 2.92 Å)", "energy_meV_per_magnetic_atom": -14.2}, {"order": "spins opposed in none of the Ni–Ni pairs at 2.91 Å, half of the Mn2–Ni pairs at 2.92 Å and none of the Mn3–Mn3 pairs at 2.92 Å", "energy_meV_per_magnetic_atom": -7.7}, {"order": "spins opposed in all of the Ni–Ni pairs at 2.91 Å, all of the Mn2–Ni pairs at 2.92 Å and all of the Mn3–Mn3 pairs at 2.92 Å", "energy_meV_per_magnetic_atom": -4.4}, {"order": "parallel spins", "energy_meV_per_magnetic_atom": 0}]}, "structure": {"cell": {"a": 8.315, "b": 8.422, "c": 13.035, "beta": 107.79}, "sites": [["Zn", "4e", 0, 0.8646, 0.25], ["Zn", "8f", 0.1598, 0.3613, 0.5838], ["Ni", "8f", 0.0864, 0.2454, 0.1685], ["Mn", "4a", 0, 0, 0], ["Mn", "4c", 0.25, 0.25, 0], ["Mn", "8f", 0.1634, 0.493, 0.3338], ["O", "8f", 0.0229, 0.2248, 0.0041], ["O", "8f", 0.0747, 0.4946, 0.1775], ["O", "8f", 0.1043, -0.0005, 0.1632], ["O", "8f", 0.1562, 0.2703, 0.3293], ["O", "8f", 0.1733, 0.276, 0.843], ["O", "8f", 0.2385, 0.4942, 0.4865]], "relaxed_in": "r²SCAN+U (U = 2.4 eV on Ni and 1.7 eV on Mn)", "starting_structure": "a calculated one from the Materials Project"}, "ground_state": {"method": "r²SCAN+U", "program": "dft", "energy_above_hull_meV_per_atom": 12}, "notes_on_the_results": {"notes": ["By their coarse meshes of k-points, the list's energies can be several meV off.", "Spins are opposed in all of the Mn2–Ni pairs at 2.92 Å and in none of the Mn3–Mn3 pairs at 2.92 Å.", "This is the lowest state found from 75 collinear starts. The list's distances and energies, per Ni or Mn atom, are from rougher runs with fewer k-points, on the structure relaxed from parallel spins. With the two compared states relaxed and with the full k-points, this state lies 14.6 meV per Ni or Mn atom below parallel spins. The list leaves out further states, from −3.6 up.", "The electrons with a U may settle in several states, and this is the lowest that a search found in this cell."]}}